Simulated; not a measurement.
{"formula": "NaAcOSe", "space_group": "P4/nmm", "property": "Bader charges", "method": {"name": "r²SCAN, with Bader's analysis of the density", "program": "our DFT code", "known_error": "In our tests on over 100 crystals, our DFT code's and VASP's mean charges of an element differed by 0.01 e in the median, and by about 0.3 e at most, in perchlorates, where our DFT code's match a calculation with all the electrons."}, "notes": ["A Bader charge is not an oxidation state: in a salt it's usually smaller, and in an alloy it also counts how the atoms share the space.", "Our own script averages the atoms' charges, and gives any maximum of the density on a bond between two like atoms of a non-metal or metalloid to those atoms.", "The values leave out spin–orbit coupling.", "The remaining notes are on the crystal's structure and ground state.", "The gap in r²SCAN is typically 20 to 30% too narrow, by our tests.", "With spin–orbit coupling a gap in r²SCAN is usually too narrow, so it needn't be nearer the real one than the gap without."], "values": {"mean_charges_e": {"Na": 0.8, "Ac": 2.19, "O": -1.45, "Se": -1.54}, "mean_basin_volumes_Å3": {"Na": 9.7, "Ac": 24.2, "O": 14.7, "Se": 42.7}}, "structure": {"origin_choice": 2, "cell": {"a": 4.296, "c": 9.886}, "sites": [["Na", "2a", 0.75, 0.25, 0], ["Ac", "2c", 0.25, 0.25, 0.374], ["O", "2b", 0.75, 0.25, 0.5], ["Se", "2c", 0.25, 0.25, 0.8103]], "relaxed_in": "r²SCAN", "starting_structure": "a calculated one from the Alexandria database"}, "ground_state": {"method": "r²SCAN", "program": "our DFT code", "energy_above_hull_meV_per_atom": 16, "magnetic_order": "none"}, "run_times": {"this_property": ["Our DFT code, r²SCAN single point with Bader charges (8 atoms, 216 k-points): 16 s on 4 vCPUs (Intel Xeon)."]}}